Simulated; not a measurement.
{"formula": "AgZn2InS4", "space_group": "I-42m", "property": "point defect", "of": {"defect": "interstitial H"}, "method": {"name": "r²SCAN supercell at one k-point, searched from several starting structures in PBEsol, corrected for its size, and set against HSE06's band edges", "program": "VASP 6.6.1, with our DFT code for the band edges and the permittivity, and pydefect 0.10.1 for the correction", "known_error": "Hydrogen's levels were 0.07 eV from measured ones on average in eight semiconductors; formation energies were 0.5 eV off for Schottky and Frenkel pairs, nearly all in halides, and a like calculation of neutral oxygen vacancies was 0.8 eV off."}, "notes": ["Charges from +1 to −1 were calculated, in a supercell of 48 atoms whose images lie 10.5 Å apart. There, at one mean-value k-point, away from Γ, VASP relaxed eleven defect structures with PBEsol, and then, with r²SCAN, the best at each charge that the defect held. A relaxation stops, often at its first step in the second functional, once it is predicted to gain under 4 meV more in the first or 8 meV in the second, and that gain is counted. One that runs out of steps may have up to 50 meV left. The size correction (after Kumagai and Oba) uses a static permittivity of 9.1 to 9.3 by axis.", "H₂ is taken as no richer than at 1000 K and 1 bar, and all else is at 0 K. Steam and hydrogen's other gaseous compounds are counted only as solids at 0 K, so in a crystal that hydrogen reduces easily the true formation energy is higher.", "Only its likeliest places were calculated, so a lower one may have been missed. Only the nearest neighbours are listed, so longer bonds may be left out.", "The remaining notes are on the crystal's structure and ground state.", "r²SCAN puts Cu's and Ag's filled d levels too high, so such a compound's gap is typically 0.6 to 1.1 eV too narrow, and can close."], "values": {"host_band_gap_eV": 2.18, "stable_charges": [1, -1], "transition_levels": [{"charges": "+1/-1", "above_valence_band_eV": 1.87, "below_conduction_band_eV": 0.31}], "formation_energy_with_fermi_level_at_valence_band_top_eV": {"+1": 0.23, "-1": 3.97}, "formation_energy_with_fermi_level_in_mid_gap_eV": 1.32, "growth_for_these_energies": {"favours_the_defect": "most", "chemical_potentials_from_elements_at_0_K_eV": {"H": -0.71}, "in_equilibrium_with": ["H₂ gas at 1000 K and 1 bar"]}}, "structure": {"cell": {"a": 5.588, "c": 11.236}, "sites": [["Ag", "2a", 0, 0, 0], ["Zn", "4d", 0, 0.5, 0.25], ["In", "2b", 0, 0, 0.5], ["S", "8i", 0.2455, 0.2455, 0.3637]], "relaxed_in": "r²SCAN", "starting_structure": "a calculated one, made by putting other elements into a structure from the Materials Project or the Crystallography Open Database and relaxing it with the learned potential PET-OMat"}, "ground_state": {"method": "r²SCAN", "program": "our DFT code", "energy_above_hull_meV_per_atom": 18, "magnetic_order": "none"}, "notes_on_the_results": {"notes": ["Aligned by the mean electrostatic potential, HSE06's valence-band top lies 0.46 eV below r²SCAN's, and its conduction-band bottom 0.20 eV above r²SCAN's, whose gap is 1.52 eV with the supercell's settings. Unless it is said below, a deep level stays put while those edges move, so its depth changes by that edge's shift.", "The level (+1/−1) takes more than one electron at once (negative U), and there the charge 0 lies 0.28 eV higher by a hydrogen-like estimate.", "At a charge of +1, it has 1 S at 1.40 Å. At a charge of −1, it has 1 Zn at 1.88 Å, 1 In at 1.91 Å and 1 Ag at 2.39 Å."]}, "run_times": {"this_property": ["Our DFT code, r²SCAN single point (8 atoms, 75 k-points): 9 s on 4 vCPUs (AMD EPYC).", "Our DFT code, HSE06 single point (8 atoms, 75 k-points): 25 s on 16 vCPUs (AMD EPYC).", "Our DFT code, r²SCAN single point with band energies (8 atoms, 147 k-points, bands at 4 k-points): 10 s on 4 vCPUs (AMD EPYC).", "Our DFT code, r²SCAN DFPT Γ-point phonons, permittivity and Born charges with their ground state (8 atoms, 5×5×5 k-mesh, 7×7×7 k-mesh for the density and further k-points of its own for the field's response): 28 s on 16 vCPUs (AMD EPYC).", "pydefect, finite-size charge corrections, 15 runs: 2 to 3 s each on 4 vCPUs, summing to 37 s.", "Its runs, timed or not, include those on the perfect crystal, and any on an element, but not those behind its hull of competing phases."]}}